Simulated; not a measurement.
{"formula": "BaEu2VO5", "space_group": "Immm", "property": "relaxed structure and formation energy", "method": {"name": "r²SCAN+U (U = 1 eV on V)", "program": "dft", "known_error": "On oxides and halides with a U in our tests, it missed measured formation enthalpies by 0.03 eV per atom and volumes by 1% on average. Its competing phases and elements may have used any of our builds. Put on one zero, their energies agreed within 0.13 meV per atom in nine of ten, but about one magnetic run in fifty ended in another state."}, "notes": ["A learned potential took the relaxation's first steps, and DFT finished it. No distortion of lower symmetry was looked for, except any that an order of spins or orbitals brings, so the crystal may be unstable against one.", "The hull is built from a list of measured and predicted phases of these elements, in the same method. Most of those were relaxed by a learned potential and then loosely by DFT, which in a few left the potential's cell as it was.", "The energies of the metals with a U, and of O₂, F₂ and Cl₂, each have a shift that is fitted to measured formation enthalpies.", "The states at the Fermi level are averaged over about 0.1 eV.", "A label such as O1 counts that element's sites, in the structure's order.", "The formation energy is relative to bcc Ba, distorted bcc Eu (antiferromagnetic in r²SCAN), V's fitted energy and O₂'s fitted energy.", "Our list of phases has no other structure of this formula, so none was compared.", "r²SCAN puts Eu's filled 4f levels too high, which narrows the gap of a compound of divalent Eu or closes it, and its volume can be 5% too small. It also binds trivalent Eu too weakly, by about 0.6 eV for each Eu atom beyond its usual error, in our test against measurement.", "r²SCAN+U can choose the wrong magnetic order, or give one to a crystal that really has none."], "caution": "Some of these results are doubtful; see the notes after them.", "structure": {"cell": {"a": 3.786, "b": 5.937, "c": 11.607}, "sites": [["Ba", "2a", 0, 0, 0], ["Eu", "4j", 0.5, 0, 0.2887], ["V", "2c", 0.5, 0.5, 0], ["O", "2d", 0.5, 0, 0.5], ["O", "8l", 0, 0.2345, 0.3659]], "relaxed_in": "r²SCAN+U (U = 1 eV on V)", "before_relaxation": {"source": "a calculated one, made by putting other elements into a structure from the Materials Project or the Crystallography Open Database and relaxing it with the learned potential PET-OMat", "space_group": "Immm", "cell": {"a": 3.899, "b": 5.974, "c": 11.664}, "sites": [["Ba", "2a", 0, 0, 0], ["Eu", "4j", 0.5, 0, 0.2885], ["V", "2c", 0.5, 0.5, 0], ["O", "2d", 0.5, 0, 0.5], ["O", "8l", 0, 0.2345, 0.3643]]}}, "values": {"formation_energy_eV_per_atom": -3.08, "energy_above_hull_meV_per_atom": 0, "band_gap_eV": 0.0, "states_at_fermi_level_per_eV_per_atom": 0.83, "unenhanced_sommerfeld_coefficient_mJ_per_K2_per_mol_of_atoms": 1.96, "density_g_per_cm3": 7.28, "volume_Å3_per_atom": 14.49, "magnetic_order": "ferromagnetic", "kind_of_order_is_decided_in_this_method": false, "net_moment_μB_per_formula_unit": 15.0, "dimensions_of_bonding": 3, "is_polar": false, "nearest_neighbours_Å": {"V–O": 1.89, "Eu–O": 2.39, "Ba–O": 2.91}, "neighbours": {"Ba": "10 O (8 at 2.91 and 2 at 2.97 Å)", "Eu": "7 O (2 at 2.39, 1 at 2.45 and 4 at 2.51 Å)", "V": "6 O (2 at 1.89 and 4 at 2.09 Å) [VO₆ octahedron, uneven bonds, angles 84 to 96°]", "O1": "2 V at 1.89 Å (180° apart), 2 Eu at 2.45 Å and 2 Ba at 2.97 Å", "O2": "1 V at 2.09 Å, 3 Eu (1 at 2.39 and 2 at 2.51 Å) and 2 Ba at 2.91 Å"}, "shortest_distances_of_other_pairs_Å": {"Eu–V": 3.1, "Ba–V": 3.52, "Eu–Eu": 3.63, "Ba–Ba": 3.79, "V–V": 3.79, "Ba–Eu": 3.85}, "lowest_mixture_of_other_formulas": [{"formula": "Eu2VO4", "space_group": "I4/mmm", "share_of_atoms": 0.467, "formation_energy_eV_per_atom": -3.099, "structure_is_from": "the Materials Project"}, {"formula": "Ba3VO5", "space_group": "P4/ncc", "share_of_atoms": 0.333, "formation_energy_eV_per_atom": -2.941, "structure_is_by_analogy": true}, {"formula": "Eu6O7", "space_group": "C2/m", "share_of_atoms": 0.193, "formation_energy_eV_per_atom": -3.23, "structure_is_from": "our own calculations"}, {"formula": "V", "share_of_atoms": 0.007}], "energy_above_that_mixture_meV_per_atom": -31}, "notes_on_the_results": {"notes": ["Through its 10 O, Ba shares faces with 2 Ba, 4 Eu and 4 V, edges with 4 Eu, and corners with 2 Ba and 8 Eu. Through its 7 O, Eu shares faces with 2 Ba and 2 V, edges with 2 Ba and 6 Eu, and corners with 4 Ba, 1 Eu and 2 V. Through its 6 O, V shares faces with 4 Ba and 4 Eu, and corners with 4 Eu and 2 V (V–O–V 180°).", "The lowest calculated mixture of competing phases rests on the fitted energy of V, with which that metal's compounds are usually off by 0.1 eV for each of its atoms, and seldom by over 0.3. Alloys and other metal-rich compounds of V are left out in r²SCAN+U, and one of them might lower the mixture.", "Its Eu has a moment of about 6 μB, which marks it as trivalent, or nearly so. The real trivalent ion has no moment in its ground state, since its orbital moment, which is left out here, cancels its spin. r²SCAN+U also puts its one empty majority-spin 4f level at or just above the Fermi level, which closes any real gap or makes it far too narrow.", "The magnetic order is undecided, since the lowest states are too close to rank with confidence.", "Occupations of the d shells' natural orbitals, out of 1 for each spin, with U = 1 eV on V: V, majority 0.95, 0.63, 0.50, 0.28, 0.25 and minority 0.24, 0.22, 0.11, 0.10, 0.08.", "The electrons with a U may settle in several states, and this is the lowest that a search found in this cell.", "The crystal comes out as a metal with its U, which suits insulators: a U favours moments, and an order of charges or orbitals that would open a gap can be missed."]}, "run_times": {"relaxation_and_ground_state": ["r²SCAN+U single point, 8 runs (spin-polarised): from 6 s (9 atoms, 48 k-points, light settings) to 26 s (9 atoms, 64 k-points) on 4 vCPUs, summing to 1.9 min.", "r²SCAN+U single point, 6 runs (spin-polarised): from 9 s to 19 s (both of those: 18 atoms, 144 k-points, light settings) on 16 vCPUs, summing to 86 s.", "r²SCAN+U search for the lowest filling of the orbitals, 2 runs (9 atoms, 32 k-points, spin-polarised, light settings): 19 s to 2.9 min each on 4 vCPUs (AMD EPYC).", "r²SCAN+U relaxation, 3 runs (spin-polarised): from 20 s (9 atoms, 320 k-points, 5 steps) to 67 s (9 atoms, 320 k-points, 6 steps) on 16 vCPUs, summing to 2.2 min.", "r²SCAN+U single point, 3 runs (spin-polarised, light settings): from 14 s (9 atoms, 48 k-points) to 1.7 min (9 atoms, 192 k-points) on 4 vCPUs, summing to 3.5 min.", "r²SCAN+U single point, 2 runs (18 atoms, 96 k-points, spin-polarised, light settings): 41 to 74 s each on 16 vCPUs.", "r²SCAN+U single point with band energies, 2 runs (9 atoms, 648 k-points, spin-polarised): 20 s (bands at 249 k-points) and 25 s (bands at 8 k-points) on 16 vCPUs.", "Together these used 2.3 vCPU-hours."]}}